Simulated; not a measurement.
{"formula": "La4MgIn3", "space_group": "I4/mmm", "property": "electric field gradients and quadrupole couplings", "method": {"name": "r²SCAN", "program": "dft", "known_error": "In our tests on 74 crystals, 83 quadrupole couplings of various elements lay typically 10% from the measured ones, and within 25% four times in five, though small ones can be far off."}, "notes": ["The gradients are for atoms at rest. Vzz is the tensor's principal value of largest size. A coupling is the size of eQVzz/h, for the isotope's tabulated quadrupole moment Q (Stone, IAEA, INDC(NDS)-0833, 2021). A site's number counts its element's sites in the structure's order.", "Spin–orbit coupling is left out, which can move the gradients at and beside In. In our tests it moved some heavy elements' by next to nothing, and Bi's in Bi₂Se₃ by over half."], "caution": "Some of these results are doubtful; see the notes after them.", "structure": {"cell": {"a": 5.575, "c": 16.029}, "sites": [["La", "8g", 0, 0.5, 0.1256], ["Mg", "2a", 0, 0, 0], ["In", "2b", 0, 0, 0.5], ["In", "4e", 0, 0, 0.247]], "relaxed_in": "r²SCAN", "starting_structure": "a calculated one from the Alexandria database"}, "values": {"sites": {"La": {"Vzz_1e21_V_per_m2": 2.36, "asymmetry": 0.07, "isotope": "139La", "quadrupole_coupling_size_MHz": 11.7, "highest_NQR_line_MHz": 2.52}, "Mg": {"Vzz_1e21_V_per_m2": 0.19, "asymmetry": 0.0, "isotope": "25Mg", "quadrupole_coupling_size_MHz": 0.903, "highest_NQR_line_MHz": 0.271}, "In1": {"Vzz_1e21_V_per_m2": 2.96, "asymmetry": 0.0, "Vzz_axis": "along c", "isotope": "115In", "quadrupole_coupling_size_MHz": 55.2, "highest_NQR_line_MHz": 9.2}, "In2": {"Vzz_1e21_V_per_m2": -4.07, "asymmetry": 0.0, "Vzz_axis": "along c", "isotope": "115In", "quadrupole_coupling_size_MHz": 75.9, "highest_NQR_line_MHz": 12.6}}}, "ground_state": {"method": "r²SCAN", "program": "dft", "energy_above_hull_meV_per_atom": 36, "magnetic_order": "none"}, "notes_on_the_results": {"notes": ["By Löwdin's projections, In1's p orbital along the axis of Vzz holds 0.73 electrons, and the two across it 0.88 each on average; In2's p orbital along the axis of Vzz holds 0.82 electrons, and the two across it 0.71 each on average. These counts move charge from anions to cations, so they compare only between sites with like neighbours, and to about 0.03 electron. In our tests an imbalance of under 0.2 electron followed the gradient poorly.", "At La and Mg, a coarser mesh of k-points may change the gradient by up to a quarter, or by 0.04 × 10²¹ V/m² where it is small."]}, "run_times": {"this_property": ["r²SCAN single point with electric field gradients (8 atoms, 1,728 k-points): 13 s on 16 vCPUs (AMD EPYC).", "r²SCAN single point with electric field gradients (8 atoms, 800 k-points): 23 s on 4 vCPUs (AMD EPYC).", "r²SCAN single point (8 atoms, 392 k-points): 19 s on 4 vCPUs (AMD EPYC).", "Together these used 6.3 vCPU-minutes."]}}